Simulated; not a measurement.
{"formula": "Rb2TlScF6", "space_group": "R-3", "property": "Bader charges", "method": {"name": "r²SCAN, with Bader's analysis of the density", "program": "our DFT code", "known_error": "In our tests on over 100 crystals, our DFT code's and VASP's mean charges of an element differed by 0.01 e in the median, and by about 0.3 e at most, in perchlorates, where our DFT code's match a calculation with all the electrons."}, "notes": ["A Bader charge is not an oxidation state: in a salt it's usually smaller, and in an alloy it also counts how the atoms share the space.", "Our own script averages the atoms' charges, and gives any maximum of the density on a bond between two like atoms of a non-metal or metalloid to those atoms.", "The values leave out spin–orbit coupling.", "The remaining notes are on the crystal's structure and ground state.", "The gap of a halide in r²SCAN is typically 25 to 35% too narrow, by our tests.", "With spin–orbit coupling a gap in r²SCAN is usually too narrow, so it needn't be nearer the real one than the gap without."], "structure": {"cell": {"a": 6.615, "c": 15.276}, "sites": [["Rb", "6c", 0, 0, 0.257], ["Tl", "3a", 0, 0, 0], ["Sc", "3b", 0, 0, 0.5], ["F", "18f", 0.0558, 0.2723, 0.5766]], "relaxed_in": "r²SCAN", "starting_structure": "a calculated one from the Alexandria database"}, "values": {"mean_charges_e": {"Rb": 0.91, "Tl": 0.88, "Sc": 2.23, "F": -0.82}, "mean_basin_volumes_Å3": {"Rb": 27.0, "Tl": 28.9, "Sc": 8.1, "F": 17.0}}, "ground_state": {"method": "r²SCAN", "program": "our DFT code", "energy_above_hull_meV_per_atom": 17, "magnetic_order": "none"}, "run_times": {"this_property": ["Our DFT code, r²SCAN single point with Bader charges (10 atoms, 6×6×6 k-mesh): 16 s on 4 vCPUs (Intel Xeon)."]}}